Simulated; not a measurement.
{"formula": "BaCu2Sn", "space_group": "R-3m", "property": "Bader charges", "method": {"name": "r²SCAN, with Bader's analysis of the density", "program": "our DFT code", "known_error": "In our tests on over 100 crystals, our DFT code's and VASP's mean charges of an element differed by 0.01 e in the median, and by about 0.3 e at most, in perchlorates, where our DFT code's match a calculation with all the electrons."}, "notes": ["A Bader charge is not an oxidation state: in a salt it's usually smaller, and in an alloy it also counts how the atoms share the space.", "Our own script averages the atoms' charges, and gives any maximum of the density on a bond between two like atoms of a non-metal or metalloid to those atoms.", "Electrons between the atoms, as in an electride, count as an atom's unless the density has a maximum there.", "The values leave out spin–orbit coupling."], "structure": {"cell": {"a": 4.506, "c": 16.961}, "sites": [["Ba", "3a", 0, 0, 0], ["Cu", "6c", 0, 0, 0.1876], ["Sn", "3b", 0, 0, 0.5]], "relaxed_in": "r²SCAN", "starting_structure": "a calculated one from the Alexandria database"}, "values": {"mean_charges_e": {"Ba": 1.22, "Cu": -0.34, "Sn": -0.54}, "mean_basin_volumes_Å3": {"Ba": 30.5, "Cu": 18.9, "Sn": 31.1}}, "ground_state": {"method": "r²SCAN", "program": "our DFT code", "energy_above_hull_meV_per_atom": 135, "magnetic_order": "none"}, "run_times": {"this_property": ["Our DFT code, r²SCAN single point with Bader charges (4 atoms, 2,560 k-points): 21 s on 4 vCPUs (AMD EPYC)."]}}